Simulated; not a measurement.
{"material": "amorphous Ti₄₆Ta₃₄Al₂₀ oxide", "family": "optical oxide films and glasses", "design": {"base": "Ti", "second": "Al", "second_percent": 20, "third": "Ta", "third_percent": 34, "fourth": null, "fourth_percent": 0}, "nominal_atomic_percent": {"Al": 6.51, "O": 67.43, "Ta": 11.07, "Ti": 14.98}, "method": "One cell of this glass, which learned potentials quenched from the melt and DFT then relaxed. One cell's values scatter about the glass's. Springs kept the hot anions from pairing. So fast a quench leaves more disorder than a real glass has, and the composition may really crystallise or unmix. VASP then calculated the cells in r²SCAN+rVV10 at one k-point, without spin. A cell counts as relaxed if no force is over 0.15 eV/Å. A learned potential proposes how the ions follow a strain or a field, and directions in which it slides are pinned. That can leave one cell's modulus a fifth too high. The moduli are Voigt's averages, an upper bound. Neighbours are counted within 1.32 times the cation's usual distance to its three nearest anions, and their means are over the cations. The mean bond length averages each kind of bond's median. The formation energy is from the elements' crystals and molecules, whose runs had their own cutoff and k-meshes, with no correction. The electrons' responses are plain r²SCAN's. The spectrum is of independent electrons on a finer mesh, with the empty bands raised by HSE06's shift. Tauc's line is fitted where α is 30,000 to 200,000 per cm, and no gap is given where it ends well below the cells' lowest transitions. The index is at 633 nm, from ε∞ in a finite field, with that spectrum's dispersion.", "check_against_measurements": {"summary": "Against measurements on dense films and bulk glasses of oxides and oxynitrides, this method's mean error, and its root-mean-square error in a change, were: density 1% low and 5% (45 cases); Young's modulus 18% low and 21% (29 cases); index 1% high and 3% (34 cases); dielectric constant κ 3% low and 37% (76 cases); Tauc gap 13% low and 23% (31 cases, and 1 with no value). Over amorphous materials of all sorts, they were 1% high and 2% for 50 bond lengths, and 1% high and 13% for 53 coordination numbers. No formation energy or thermal conductivity was compared.", "properties": {"density": {"bar": "met", "least_change_taken_as_resolved": "12%"}, "Young's modulus": {"bar": "missed, with an error in a change of 21% (23% among films), against a bar of 11% and 64% for predicting no change", "least_change_taken_as_resolved": "26%"}, "refractive index": {"bar": "missed, with an error in a change of 4.1% among films, against a bar of 3.5% and 19% for predicting no change", "least_change_taken_as_resolved": "7%"}, "dielectric constant κ": {"bar": "missed, with an error in a change of 37% (45% among films), against a bar of 15% and 90% for predicting no change", "least_change_taken_as_resolved": "57%"}, "Tauc gap": {"bar": "missed, with an error in a change of 23%, against a bar of 9% and 39% for predicting no change", "least_change_taken_as_resolved": "26%"}, "mean bond length": {"bar": "missed, with an error in a change of 2.7% among films, against a bar of 2% and 22% for predicting no change", "least_change_taken_as_resolved": "4%"}, "mean coordination number": {"bar": "missed, with an error in a change of 13% (15% among films), against a bar of 10% and 69% for predicting no change", "least_change_taken_as_resolved": "17%"}}}, "atoms_in_the_cell": {"Al": 6, "O": 69, "Ta": 12, "Ti": 15}, "density_g_per_cm3": 5.315, "youngs_modulus_gpa": 100.094, "mean_coordination": 5.273, "mean_bond_length_angstrom": 1.927, "formation_energy_ev_per_atom": -3.141, "static_dielectric_constant": 18.761, "refractive_index": 2.114, "tauc_gap_ev": 4.246, "bulk_modulus_gpa": 83.391, "shear_modulus_gpa": 38.499, "electronic_dielectric_constant": 4.262, "hse06_gap_between_levels_at_gamma_ev": 3.897, "failures": [], "structure_from_the_learned_potential": {"cubic_cell_side_angstrom": 10.946, "positions_angstrom": {"Al": [[4.805, 7.165, 2.285], [6.944, 10.053, 9.548], [6.338, 2.557, 5.864], [10.87, 0.429, 2.793], [8.203, 4.524, 7.127], [6.973, 9.049, 1.467]], "O": [[3.407, 0.124, 2.816], [10.823, 5.059, 9.22], [7.724, 9.11, 8.274], [3.955, 5.172, 9.404], [7.452, 2.479, 0.358], [0.978, 9.337, 10.359], [9.95, 4.543, 6.757], [5.404, 3.622, 4.73], [2.544, 1.311, 7.861], [3.178, 7.494, 9.935], [10.262, 9.628, 3.487], [5.537, 1.097, 6.444], [5.434, 7.033, 8.422], [8.904, 3.428, 8.702], [6.116, 7.598, 1.317], [3.502, 9.503, 0.702], [4.285, 4.679, 6.914], [0.942, 1.66, 1.965], [0.927, 0.507, 4.429], [3.405, 10.448, 5.4], [8.034, 2.011, 5.765], [0.673, 5.9, 5.568], [1.598, 8.959, 2.187], [2.13, 0.815, 10.515], [1.734, 3.894, 7.906], [10.245, 7.943, 1.1], [6.022, 10.498, 1.327], [1.223, 6.459, 0.11], [8.726, 7.733, 6.428], [5.888, 0.097, 4.049], [9.382, 10.259, 5.998], [9.662, 7.213, 4.067], [7.412, 5.957, 7.857], [9.539, 1.255, 3.634], [10.914, 2.102, 6.479], [0.986, 10.578, 7.095], [1.921, 3.844, 0.171], [6.986, 9.176, 5.506], [9.753, 7.799, 9.433], [10.674, 4.212, 4.004], [10.253, 10.791, 1.145], [2.961, 9.993, 8.893], [10.17, 2.937, 0.251], [7.821, 9.012, 3.009], [4.677, 1.375, 0.065], [5.248, 9.131, 7.132], [5.496, 2.363, 2.423], [5.87, 6.724, 5.722], [5.259, 9.617, 9.695], [8.081, 4.982, 5.314], [2.85, 2.495, 5.722], [4.402, 4.434, 0.949], [5.1, 5.646, 3.222], [2.821, 3.874, 3.189], [2.973, 5.98, 4.917], [0.241, 8.073, 7.209], [6.636, 3.705, 7.179], [6.849, 0.831, 9.217], [1.478, 8.455, 4.603], [8.945, 5.403, 0.268], [6.574, 4.231, 9.854], [3.324, 6.787, 1.39], [0.313, 1.821, 9.155], [7.98, 9.482, 10.92], [10.136, 10.325, 9.032], [2.999, 7.677, 7.156], [1.019, 6.297, 2.797], [4.748, 2.898, 8.688], [4.213, 8.401, 3.448]], "Ta": [[5.642, 5.008, 8.414], [9.954, 9.481, 10.874], [6.013, 2.245, 10.055], [1.473, 4.993, 3.944], [2.05, 0.754, 5.909], [9.604, 1.14, 5.446], [10.359, 6.347, 10.446], [3.02, 5.391, 0.015], [6.806, 7.859, 7.054], [10.843, 3.408, 8.072], [4.752, 5.403, 5.172], [1.191, 0.006, 8.976]], "Ti": [[0.973, 2.265, 0.338], [4.007, 8.357, 8.502], [8.668, 8.86, 4.507], [8.664, 3.638, 10.605], [1.572, 7.439, 6.096], [2.876, 9.51, 3.572], [4.593, 3.857, 2.648], [3.899, 10.696, 10.43], [5.16, 0.573, 2.483], [2.236, 8.249, 0.424], [5.414, 10.447, 5.695], [0.123, 8.077, 2.981], [9.679, 8.92, 7.569], [3.235, 2.989, 7.498], [9.724, 5.461, 4.999]]}}, "structure_relaxed_by_dft": {"cubic_cell_side_angstrom": 10.909, "positions_angstrom": {"Al": [[4.822, 7.111, 2.251], [6.927, 10.036, 9.479], [6.336, 2.523, 5.863], [10.752, 0.459, 2.784], [8.178, 4.484, 7.131], [6.955, 9.001, 1.431]], "O": [[3.396, 0.133, 2.806], [10.654, 4.999, 9.298], [7.697, 9.086, 8.214], [3.904, 5.13, 9.333], [7.45, 2.505, 0.366], [0.978, 9.312, 10.318], [9.925, 4.592, 6.793], [5.398, 3.56, 4.721], [2.497, 1.333, 7.831], [3.181, 7.463, 9.885], [10.262, 9.603, 3.462], [5.513, 1.07, 6.442], [5.434, 7.03, 8.409], [8.815, 3.376, 8.671], [6.106, 7.55, 1.249], [3.504, 9.489, 0.692], [4.238, 4.691, 6.887], [0.936, 1.65, 1.998], [0.767, 0.623, 4.494], [3.369, 10.453, 5.358], [8.031, 1.995, 5.805], [0.715, 5.847, 5.553], [1.632, 8.891, 2.168], [2.137, 0.809, 10.488], [1.685, 3.929, 7.965], [10.206, 7.931, 1.109], [6.002, 10.448, 1.318], [1.211, 6.431, 0.092], [8.724, 7.669, 6.402], [5.896, 0.103, 4.033], [9.351, 10.199, 5.969], [9.656, 7.193, 4.063], [7.405, 5.943, 7.838], [9.374, 1.223, 3.597], [10.848, 2.132, 6.517], [0.966, 10.545, 7.061], [1.912, 3.806, 0.17], [6.968, 9.109, 5.464], [9.714, 7.77, 9.4], [10.624, 4.178, 4.012], [10.206, 10.786, 1.125], [2.958, 9.975, 8.84], [10.146, 2.949, 0.285], [7.825, 8.964, 2.955], [4.685, 1.375, 0.082], [5.223, 9.089, 7.072], [5.533, 2.356, 2.388], [5.855, 6.675, 5.695], [5.245, 9.598, 9.633], [8.06, 4.926, 5.309], [2.797, 2.56, 5.731], [4.416, 4.405, 0.882], [5.145, 5.609, 3.181], [2.854, 3.848, 3.147], [2.984, 5.963, 4.843], [0.274, 8.038, 7.172], [6.585, 3.709, 7.155], [6.862, 0.853, 9.176], [1.505, 8.44, 4.577], [8.854, 5.416, 0.382], [6.517, 4.249, 9.832], [3.325, 6.749, 1.38], [0.289, 1.793, 9.176], [7.946, 9.457, 10.855], [10.087, 10.291, 8.992], [3.02, 7.641, 7.118], [1.002, 6.244, 2.773], [4.718, 2.856, 8.648], [4.27, 8.366, 3.414]], "Ta": [[5.609, 5.018, 8.376], [9.916, 9.459, 10.825], [6.011, 2.259, 10.02], [1.479, 4.938, 3.922], [2.024, 0.797, 5.9], [9.602, 1.117, 5.412], [10.271, 6.346, 10.492], [2.99, 5.363, 10.904], [6.802, 7.798, 7.018], [10.765, 3.384, 8.09], [4.751, 5.341, 5.127], [1.176, 0.004, 8.941]], "Ti": [[0.963, 2.233, 0.357], [4.024, 8.36, 8.46], [8.641, 8.826, 4.475], [8.652, 3.675, 10.596], [1.602, 7.399, 6.064], [2.906, 9.449, 3.526], [4.617, 3.842, 2.578], [3.888, 10.693, 10.387], [5.16, 0.573, 2.473], [2.261, 8.213, 0.401], [5.389, 10.405, 5.663], [0.154, 8.04, 2.986], [9.665, 8.865, 7.545], [3.186, 3.051, 7.513], [9.694, 5.437, 5.016]]}}, "run_times": ["melt and quench on the learned potential PET-MAD-S 1.6 (with VASP's single points, to correct its pressure), 6 runs (101 to 104 atoms): 6,769 to 15,631 s each on 4 vCPUs (AMD EPYC).", "r²SCAN+rVV10 relaxation in VASP, 6 runs (101 to 104 atoms): 433 to 2,782 s each on 16 vCPUs (AMD EPYC).", "r²SCAN response to a field in VASP, 4 runs (101 to 102 atoms): 918 to 2,012 s each on 16 vCPUs (AMD EPYC, Intel Xeon).", "r²SCAN+rVV10 force constants in VASP, 4 runs (101 to 102 atoms): 611 to 878 s each on 16 vCPUs (AMD EPYC).", "r²SCAN+rVV10 elastic constants in VASP, 6 runs (101 to 104 atoms): 1,100 to 2,607 s each on 16 vCPUs (AMD EPYC, Intel Xeon).", "HSE06 levels in VASP, 4 runs (101 to 102 atoms): 134 to 275 s each on 16 vCPUs (AMD EPYC, Intel Xeon).", "r²SCAN optical spectrum in VASP, 4 runs (101 to 102 atoms): 748 to 884 s each on 16 vCPUs (AMD EPYC)."]}